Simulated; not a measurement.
{"formula": "Rb2MnVS4", "space_group": "Fddd", "property": "refractive index and optical absorption", "method": {"name": "r²SCAN+rVV10 by independent particles, moved to HSE06's gap, without excitons, local fields, phonons or spin–orbit coupling", "program": "dft", "known_error": "We have no test on magnets, and in our tests on 54 other crystals with direct gaps over 1.2 eV, it missed the refractive index measured below the gap by 3% on average."}, "notes": ["HSE06 can open a false gap in a magnetic chalcogenide, pnictide or intermetallic compound of V, Cr, Fe, Co or Ni that is really a metal, or make a real gap far too wide: in one of our tests three times the measured one.", "The onsets share the error of HSE06's gap. In our tests on 44 magnetic insulators of 3d metals, HSE06 missed the measured gap, mostly an edge of absorption, by 0.7 eV on average, and was usually too wide.", "The remaining notes are on the crystal's structure and ground state.", "Without a U, the gap in r²SCAN+rVV10 of a compound with moments on an open d shell can be several times too narrow.", "r²SCAN+rVV10 can choose the wrong magnetic order, or give one to a crystal that really has none."], "caution": "Some of these results are doubtful; see the notes after them.", "structure": {"origin_choice": 2, "cell": {"a": 5.539, "b": 13.302, "c": 23.61}, "sites": [["Rb", "16g", 0.125, 0.125, 0.3011], ["Mn", "8a", 0.125, 0.125, 0.125], ["V", "8b", 0.125, 0.125, 0.625], ["S", "32h", 0.1052, 0.2773, 0.822]], "relaxed_in": "r²SCAN+rVV10", "starting_structure": "a calculated one from the Alexandria database"}, "values": {"refractive_index_at_long_wavelengths": 2.18, "electronic_permittivity": 4.74, "refractive_index_at_589_nm": 2.86, "refractive_index_at_589_nm_by_polarisation": {"along a": 3.87, "along b": 2.2, "along c": 2.19}, "birefringence_at_long_wavelengths": 0.395, "birefringence_at_589_nm": 1.692, "abbe_number": null, "onset_of_direct_absorption_at_1_per_μm_eV": 2.13, "onset_above_band_gap_eV": 0.31, "onset_of_direct_absorption_at_10_per_μm_eV": 2.14, "direct_absorption_at_589_nm_per_μm": 0, "efficiency_of_an_ideal_solar_cell_0.5_μm_thick_by_direct_absorption_percent": 15.6}, "ground_state": {"method": "r²SCAN+rVV10", "program": "dft", "energy_above_hull_meV_per_atom": 45, "magnetic_order": "antiferromagnetic"}, "notes_on_the_results": {"notes": ["Every transition is moved up by 1.43 eV, which makes the least direct gap 2.13 eV, as in HSE06. The band gap in HSE06 is 1.82 eV, and without phonons nothing is absorbed between the two.", "The transition across r²SCAN+rVV10's least direct gap is weak: its Kane energy 2|p|²/m is 0.14 eV, as a mean over polarisations (0.40 along a, 0.00 along b and 0.01 along c). That is summed over the 2 transitions within about 0.03 eV of the lowest. The first transition at that point whose mean Kane energy is 1 eV or more lies 2.33 eV higher. But absorption is strong just above that gap, so the transition across the least direct gap doesn't describe the edge.", "Some polarisation reaches 1 per μm at 2.13 eV, and at 2.31 eV all of them do, a spread of 0.18 eV. By axis, it is first reached at 2.13 eV along a, 2.31 eV along b and 2.28 eV along c.", "Up to 9 eV, the mean ε₂, smoothed by 0.1 eV, has 7 peaks, of which the lowest in energy and the most prominent are 2.6 at 2.2 eV, 3.9 at 4.1 eV, 4.8 at 5.4 eV and 5.0 at 6.4 eV.", "The mean index doesn't rise from 656 nm to 486, where it is 2.41 and 2.07, so it has no Abbe number.", "Sunlight (AM1.5G) offers 19.0 mA/cm² above the band gap of 1.82 eV, of which a film 500 nm thick on a mirror, with no reflection at its front, absorbs 11.2 by direct transitions. With only the radiative loss of a perfect absorber with that gap, a film's efficiency would be 15.6%. With so indirect a gap a real film also absorbs with a phonon's help, as silicon does, and could be far more efficient. That is as uncertain as the absorption near the edge.", "The shift exceeds the gap that it corrects, so the strength of the absorption near the edge is uncertain. Where that absorption is strong, the index is uncertain too, even at long wavelengths. In a magnet one shift for all transitions is crude, and those within an ion's own shell, which colour many such crystals, are missing.", "The order of its spins splits polarisations that the given structure makes alike, so the spread of the onsets is unsure, and the birefringence may owe something to that order."]}, "run_times": {"this_property": ["HSE06 single point with band energies (32 atoms, 10 k-points, bands at 7 k-points, spin-polarised): 2.9 min on 32 vCPUs (Intel Xeon).", "r²SCAN+rVV10 single point with independent-particle optics (32 atoms, 60 k-points, 335 bands, k·p interpolation between the k-points, spin-polarised): 6.7 min on 16 vCPUs (Intel Xeon).", "r²SCAN+rVV10 single point with independent-particle optics (32 atoms, 60 k-points, 1 k-point for the optics, 89 empty bands, spin-polarised): 4.0 min on 16 vCPUs (Intel Xeon).", "Together these used 4.4 vCPU-hours."]}}